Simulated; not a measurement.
{"formula": "Ce5N4F", "space_group": "C2/m", "property": "plasma frequency and Fermi velocity", "method": {"name": "r²SCAN", "program": "The DFT code and BoltzTraP2 26.3.1", "known_error": "In our tests on 28 metals, its plasma frequencies missed the measured ones by 13% in the median and were mostly too high, most of all in the magnets Fe and FeSn, at 1.7 and 2.6 times the measured."}, "notes": ["BoltzTraP2 interpolated the bands from 3478 irreducible k-points. The sums over the Fermi surface are at 300 K, without spin–orbit coupling. The plasma frequency is Drude's, unscreened. All electrons are taken to have one mean free path λ, which isn't calculated. Correlations that make electrons heavier are left out.", "These are the figures of the magnetic order that is given, and can change much with that order.", "Where Ce's 4f states lie at the Fermi level, their correlation can make the real velocity and plasma frequency far lower.", "The remaining notes are on the crystal's structure and ground state.", "r²SCAN leaves the 4f electron of trivalent Ce at the Fermi level, which can make an insulator a metal. A partly filled 4f shell has several states in r²SCAN, and a calculation can end in one that is up to 0.1 eV per atom above the lowest.", "r²SCAN can give a metal moments that are too large, or that the real one lacks, and can choose the wrong order."], "structure": {"cell": {"a": 11.973, "b": 3.591, "c": 8.873, "beta": 119.66}, "sites": [["Ce", "2a", 0, 0, 0], ["Ce", "4i", 0.2059, 0, 0.8094], ["Ce", "4i", 0.3954, 0, 0.6098], ["N", "4i", 0.1987, 0, 0.3042], ["N", "4i", 0.3967, 0, 0.0971], ["F", "2c", 0, 0, 0.5]], "relaxed_in": "r²SCAN", "starting_structure": "a calculated one from the Alexandria database"}, "values": {"plasma_frequency_eV": 3.02, "rms_fermi_velocity_1e5_m_per_s": 3.35, "resistivity_times_mean_free_path_1e-16_ohm_m2": 22.1, "lowest_plasma_frequency_eV": 2.31, "highest_plasma_frequency_eV": 3.37, "resistivity_times_mean_free_path_along_best_axis_1e-16_ohm_m2": 18.0, "resistivity_times_mean_free_path_along_worst_axis_1e-16_ohm_m2": 33.9}, "ground_state": {"method": "r²SCAN", "program": "dft", "energy_above_hull_meV_per_atom": 8, "magnetic_order": "antiferromagnetic"}, "notes_on_the_results": {"notes": ["The plasma frequency is 3.37 eV along b, 3.27 along [10−1] and 2.31 at 19° from [101], with a root mean square of 3.02. On their own k-mesh, these sums have 0.52 states per eV and atom at the Fermi level.", "The resistivity times λ is 18.0 × 10⁻¹⁶ Ω m² along b, 19.8 along [10−1] and 33.9 at 20° from [101], with a harmonic mean of 22.1."]}, "run_times": {"this_property": ["r²SCAN single point with band energies, 17 runs (20 atoms, 270 k-points, spin-polarised): from 66 s (bands at 70 k-points) to 4.5 min (bands at 428 k-points) on 16 vCPUs (Intel Xeon), summing to 43 min.", "BoltzTraP2, band interpolation and Boltzmann transport, 4 runs (20 atoms): from 6 s (28 bands, 468 irreducible k-points) to 12 s (30 bands, 1,282 irreducible k-points) on 4 vCPUs (Intel Xeon), summing to 33 s.", "BoltzTraP2, band interpolation and Boltzmann transport (20 atoms, 30 bands, 3,478 irreducible k-points): 44 s on 32 vCPUs (Intel Xeon).", "Together these used 12 vCPU-hours."]}}